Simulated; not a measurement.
{"formula": "SrNiC2", "space_group": "Amm2", "property": "Bader charges", "method": {"name": "r²SCAN, with Bader's analysis of the density", "program": "our DFT code", "known_error": "In our tests on over 100 crystals, our DFT code's and VASP's mean charges of an element differed by 0.01 e in the median, and by about 0.3 e at most, in perchlorates, where our DFT code's match a calculation with all the electrons."}, "notes": ["A Bader charge is not an oxidation state: in a salt it's usually smaller, and in an alloy it also counts how the atoms share the space.", "Our own script averages the atoms' charges, and gives any maximum of the density on a bond between two like atoms of a non-metal or metalloid to those atoms.", "The remaining notes are on the crystal's structure and ground state.", "In an intermetallic compound, boride, carbide or silicide of a transition metal, the gap in r²SCAN can be too wide as well as too narrow."], "structure": {"cell": {"a": 4.01, "b": 4.573, "c": 6.119}, "sites": [["Sr", "2a", 0, 0, 0], ["Ni", "2b", 0.5, 0, 0.3805], ["C", "4e", 0.5, 0.1452, 0.6871]], "relaxed_in": "r²SCAN", "starting_structure": "a calculated one from the Alexandria database"}, "values": {"mean_charges_e": {"Sr": 1.45, "Ni": 0.18, "C": -0.82}, "mean_basin_volumes_Å3": {"Sr": 16.9, "Ni": 14.4, "C": 12.4}}, "ground_state": {"method": "r²SCAN", "program": "our DFT code", "energy_above_hull_meV_per_atom": 0, "magnetic_order": "none"}, "run_times": {"this_property": ["Our DFT code, r²SCAN single point with Bader charges (4 atoms, 640 k-points): 12 s on 4 vCPUs (AMD EPYC)."]}}